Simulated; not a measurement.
{"formula": "AgInGa2Cl8", "space_group": "P-3", "property": "effective masses", "method": {"name": "r²SCAN+rVV10 without spin–orbit coupling or phonons, as the bare bands' conductivity masses, averaged over each edge's carriers at 300 K", "program": "The DFT code and BoltzTraP2 26.3.1", "known_error": "We have no test on bands as narrow as its holes', whose masses depend strongly on the functional, and whose real carriers often hop as small polarons, while in our tests the electrons' masses of 12 semiconductors were 8% off HSE06's."}, "notes": ["A carrier's mass is the harmonic mean over directions.", "The distance to the next band is the least at one k-point, among the states within 0.1 eV of the edge.", "Spin–orbit coupling on its heavy atoms can change the masses markedly.", "The remaining notes are on the crystal's structure and ground state.", "r²SCAN+rVV10 puts Cu's and Ag's filled d levels too high, so such a compound's gap is typically 1 to 2 eV too narrow, and can close."], "values": {"electron_mass_mₑ": 0.68, "electron_masses_by_direction_mₑ": {"in the ab plane": 0.63, "along c": 0.81}, "electron_density_of_states_mass_mₑ": 0.65, "effective_density_of_conduction_states_at_300_K_per_cm3": 1.3e+19, "conduction_bottom_at": "Γ", "distance_to_the_next_conduction_band_eV": 0.68, "hole_mass_mₑ": 7.0, "hole_masses_by_direction_mₑ": {"in the ab plane": 7.1, "along c": 7.0}, "hole_density_of_states_mass_mₑ": 11, "effective_density_of_valence_states_at_300_K_per_cm3": 9e+20, "valence_top_at": "M", "distance_to_the_next_valence_band_eV": 0.0}, "structure": {"cell": {"a": 6.28, "c": 9.135}, "sites": [["Ag", "1a", 0, 0, 0], ["In", "1b", 0, 0, 0.5], ["Ga", "2d", "1/3", "2/3", 0.2561], ["Cl", "2d", "1/3", "2/3", 0.4949], ["Cl", "6g", -0.0016, 0.3388, 0.1834]], "relaxed_in": "r²SCAN+rVV10", "starting_structure": "a calculated one from the Alexandria database"}, "ground_state": {"method": "r²SCAN+rVV10", "program": "dft", "energy_above_hull_meV_per_atom": 17, "magnetic_order": "none"}, "run_times": {"this_property": ["r²SCAN+rVV10 single point with band energies, 5 runs (12 atoms, 36 k-points): from 8 s (bands at 38 k-points) to 47 s (bands at 320 k-points) on 16 vCPUs, summing to 1.9 min.", "BoltzTraP2, band interpolation and Boltzmann transport (12 atoms, 3 bands, 412 irreducible k-points): 4 s on 4 vCPUs (AMD EPYC).", "Together these used 31 vCPU-minutes."]}}